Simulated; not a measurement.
{"formula": "TlMnZrF7", "space_group": "Cmcm", "property": "dielectric response", "method": {"name": "r²SCAN+U (U = 1.7 eV on Mn) finite displacements for the vibrations and the Born charges, by forces and Berry phases, and HSE06 perturbation theory for the electronic permittivity, at 0 K, in its magnetic order and averaged over that order's domains", "program": "dft", "known_error": "In our tests of this method on magnetic insulators in which HSE06 gave a value, most of them with a U, the electronic permittivity was typically 5% from the measured one (12 crystals, whose mean errors reached 10%), and the static one typically 7% (15, many measured at room temperature, whose mean errors reached 21%)."}, "notes": ["Perturbation theory here doesn't take r²SCAN with spin, so the electronic permittivity is HSE06's, on the same structure.", "The indices and the reflectance, at normal incidence, hold well below the gap and above the vibrations, and the polarisability is by Clausius and Mossotti's relation. A single permittivity is a mean over directions, and the single index and the reflectance follow from the mean electronic permittivity. The principal indices are listed lowest first, and the birefringence is their spread.", "Tensors have x along a and y in the plane of a and b, and a Born tensor is that of the atom at its site's listed position, with a row for each direction of the field. An element's sites are numbered in the structure's order.", "The listed frequencies are harmonic, at Γ and transverse, with each degenerate set given once. Stability away from Γ wasn't calculated.", "The values leave out spin–orbit coupling.", "The remaining notes are on the crystal's structure and ground state.", "A measured crystal that otherwise matches it is reported with a distortion to a lower symmetry, which the calculated one lacks.", "In our tests on five chlorides and bromides, the gap in r²SCAN with a U was up to 1.5 eV too narrow. We have tested no fluoride, whose gap may be several eV too narrow.", "With spin–orbit coupling a gap in r²SCAN+U is usually too narrow, so it needn't be nearer the real one than the gap without.", "r²SCAN+U can choose the wrong magnetic order, or give one to a crystal that really has none."], "caution": "Some of these results are doubtful; see the notes after them.", "values": {"static_permittivity": null, "electronic_permittivity": 2.52, "ionic_permittivity": null, "refractive_index": 1.59, "principal_refractive_indices": [1.577, 1.587, 1.596], "birefringence": 0.019, "reflectance_below_the_gap": 0.051, "electronic_polarisability_Å3_per_formula_unit": 12.2, "static_permittivity_tensor": null, "electronic_permittivity_tensor": [[2.49, 0, 0], [0, 2.55, 0], [0, 0, 2.52]], "born_charges_e": [{"site": "Tl", "mean": 1.68, "tensor": [[1.22, 0, 0], [0, 1.72, -0.03], [0, -0.03, 2.11]]}, {"site": "Mn", "mean": 2.6, "tensor": [[2.77, 0, 0], [0, 2.5, 0], [0, 0, 2.52]]}, {"site": "Zr", "mean": 4.77, "tensor": [[4.91, 0, 0], [0, 4.87, 0], [0, 0, 4.54]]}, {"site": "F1", "mean": -1.25, "tensor": [[-0.76, 0, 0], [0, -2.34, 0], [0, 0, -0.65]]}, {"site": "F2", "mean": -1.29, "tensor": [[-0.72, 0, 0], [0, -0.81, -0.04], [0, -0.05, -2.35]]}, {"site": "F3", "mean": -1.29, "tensor": [[-1.41, -0.16, 0], [-0.28, -1.49, 0], [0, 0, -0.96]]}, {"site": "F4", "mean": -1.33, "tensor": [[-1.94, -0.31, 0], [-0.28, -1.07, 0], [0, 0, -0.96]]}], "infrared_active_frequencies_cm-1": [11, 30, 43, 45, 59, 65, 83, 127, 141, 156, 191, 197, 201, 248, 268, 289, 301, 333, 368, 373, 409, 424, 437, 483, 533, 574], "permittivity_that_each_adds": null, "other_optical_frequencies_cm-1": [16, 26, 57, 59, 66, 75, 99, 101, 116, 124, 126, 135, 151, 181, 190, 206, 209, 234, 258, 296, 306, 321, 338, 369, 378, 406, 427, 460, 471, 496, 584], "highest_polar_longitudinal_frequency_cm-1": 590}, "structure": {"cell": {"a": 6.679, "b": 10.962, "c": 8.299}, "sites": [["Tl", "4a", 0, 0, 0], ["Mn", "4c", 0, 0.3084, 0.25], ["Zr", "4c", 0, 0.6908, 0.25], ["F", "4c", 0, 0.5046, 0.25], ["F", "8f", 0, 0.2999, 0.506], ["F", "8g", 0.1828, 0.848, 0.25], ["F", "8g", 0.198, 0.1416, 0.25]], "relaxed_in": "r²SCAN+U (U = 1.7 eV on Mn)", "starting_structure": "a measured one from the Crystallography Open Database"}, "ground_state": {"method": "r²SCAN+U", "program": "dft", "energy_above_hull_meV_per_atom": 0, "magnetic_order": "antiferromagnetic", "kind_of_order_is_decided_in_this_method": false}, "notes_on_the_results": {"notes": ["The static permittivity is too unsure to count as a result. A polar vibration, at 11 cm⁻¹, is too near zero to tell whether the crystal would distort, since for such a vibration a real frequency under 28 cm⁻¹ can't be told from an imaginary one. As calculated, the static permittivity would be 12.5 along a, 12.3 along b and 25.2 along c, with a mean of 16.7. The polar vibrations' mean frequency, weighted by what each adds and taken over inverse squares, is only roughly 31 cm⁻¹.", "The lowest optical vibration's kinetic energy is 90% F, and the highest one's 100% F.", "The structure's symmetry forbids piezoelectricity.", "For comparison, the crystal was relaxed again and calculated wholly in PBEsol, with a U of 3.9 eV on Mn. Its volume there is 0.1% smaller. Its gap on the k-mesh is then 4.82 eV. That gives a mean electronic permittivity of 2.75 and no firm static one, with the lowest vibration at 11i cm⁻¹. That relaxation, and any run in PBEsol with phonons or Berry phases, count in this record's times, but not in its values.", "The remaining notes are on the crystal's structure and ground state.", "The crystal's relaxation began in space group P2_1/m with 20 atoms in the primitive cell, and ended within 0.03 Å of the higher symmetry of space group Cmcm.", "The magnetic order is undecided, since the lowest states are too close to rank with confidence.", "The gap depends on the order: in r²SCAN+U and on the same k-points, another state, with a net moment of 5.0 μB per formula unit, has a gap that is 0.20 eV narrower.", "The ground state's band edges weren't searched for again with spin–orbit coupling, so its gap with that may be too wide."]}, "run_times": {"this_property": ["r²SCAN+U finite-difference Γ-point phonons with their ground state (40 atoms, 24 k-points, spin-polarised): 25 min on 16 vCPUs (AMD EPYC).", "r²SCAN+U single point with Berry-phase polarisation, 61 runs (40 atoms, 36 k-points, spin-polarised): 25 to 90 s each on 16 vCPUs, summing to 61 min.", "HSE06 single point (40 atoms, 6 k-points, spin-polarised): 47 s on 16 vCPUs (AMD EPYC).", "HSE06 DFPT permittivity and Born charges with their ground state (40 atoms, 6 k-points, further k-points of its own for the field's response, spin-polarised): 12 min on 32 vCPUs (AMD EPYC).", "PBEsol+U single point (40 atoms, 24 k-points, spin-polarised): 14 s on 16 vCPUs (AMD EPYC).", "PBEsol+U relaxation, 2 runs (40 atoms, spin-polarised): 29 s (72 k-points, 2 steps) and 39 s (24 k-points, 6 steps) on 16 vCPUs (AMD EPYC).", "PBEsol+U single point with band energies, 3 runs (40 atoms, 72 k-points, spin-polarised): from 34 s (bands at 15 k-points) to 77 s (bands at 95 k-points) on 16 vCPUs (AMD EPYC), summing to 2.9 min.", "PBEsol+U DFPT Γ-point phonons, permittivity and Born charges with their ground state (40 atoms, 24 k-points, further k-points of its own for the field's response, spin-polarised): 6.3 min on 16 vCPUs (AMD EPYC).", "Together these used 33 vCPU-hours."]}}